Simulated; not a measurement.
{"formula": "Rb3Ti3P7S25", "space_group": "P6_3", "property": "band gap under pressure", "method": {"name": "r²SCAN+rVV10, from cells of slightly less and more volume with the shape and atoms relaxed, at 0 K", "program": "dft", "known_error": "In our tests of r²SCAN on nine mostly stiff crystals without moments, the gap's dE/d ln V was on average 1.0 eV from the measured one and its dE/dP 7 meV per GPa, though a soft crystal's error per GPa can be many times that."}, "notes": ["The remaining notes are on the crystal's structure and ground state.", "The gap in r²SCAN+rVV10 is typically 20 to 30% too narrow, by our tests."], "caution": "Some of these results are doubtful; see the notes after them.", "structure": {"cell": {"a": 18.299, "c": 6.825}, "sites": [["Rb", "6c", 0.1222, 0.5161, 0], ["Ti", "6c", 0.082, 0.7734, 0.6086], ["P", "2b", "1/3", "2/3", 0.5024], ["P", "6c", 0.0632, 0.2588, 0.3896], ["P", "6c", 0.1308, 0.6374, 0.5053], ["S", "2b", "1/3", "2/3", 0.7875], ["S", "6c", 0.0629, 0.8198, 0.9222], ["S", "6c", 0.0673, 0.8704, 0.3979], ["S", "6c", 0.07, 0.3163, 0.1271], ["S", "6c", 0.0742, 0.6838, 0.3272], ["S", "6c", 0.085, 0.5151, 0.5074], ["S", "6c", 0.1181, 0.3471, 0.6039], ["S", "6c", 0.138, 0.6908, 0.772], ["S", "6c", 0.2542, 0.7028, 0.3604]], "relaxed_in": "r²SCAN+rVV10", "starting_structure": "a calculated one from the Open Quantum Materials Database"}, "values": {"gap_slope_with_pressure_meV_per_GPa": 22.1, "gap_slope_with_log_volume_eV": -0.34, "least_direct_gap_slope_with_log_volume_eV": -0.34, "hydrostatic_bulk_modulus_GPa": 15.5}, "ground_state": {"method": "r²SCAN+rVV10", "program": "dft", "energy_above_hull_meV_per_atom": 0, "band_gap_eV": 1.52, "magnetic_order": "none"}, "notes_on_the_results": {"notes": ["With 2% less and more volume (steps of 0.02 in ln V), and the shape and atoms relaxed, the pressure changes by +0.33 and −0.29 GPa, which is a bulk modulus of 15.5 GPa. Each 1% of volume changes a by 0.24% and c by 0.53%.", "The r²SCAN+rVV10 gap changes by +6 meV when squeezed and by −8 meV when stretched, so dE/d ln V is −0.34 eV and dE/dP is 22.1 meV per GPa.", "The gap stays direct, so the least direct gap has nearly the same slope.", "A slope of under 1 eV in the volume is within the method's error, so even its sign is unsure."]}, "run_times": {"this_property": ["r²SCAN+rVV10 relaxation in a fixed cell, 7 runs (76 atoms, 24 k-points): from 88 s (5 steps) to 6.8 min (8 steps) on 16 vCPUs, summing to 29 min.", "r²SCAN+rVV10 single point with band energies, 3 runs (76 atoms, 16 k-points, bands at 18 k-points): 85 s to 2.6 min each on 16 vCPUs (Intel Xeon), summing to 5.8 min.", "Together these used 9.2 vCPU-hours."]}}